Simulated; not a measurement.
{"formula": "SnGeTe2", "space_group": "Pm", "property": "surface energy and band edges", "of": {"face": "(1 1 1)", "terminations": ["SnTe, with Te at 1.29 Å beneath it as cut", "Ge, with Te at 0.14 Å beneath it as cut"]}, "method": {"name": "r²SCAN+rVV10 on a slab", "program": "dft"}, "notes": ["The slab's two sides differ, so its energy and stress are their means, and any pair of numbers is in the order of the terminations.", "The slab is bare and stoichiometric. A learned potential (PET-OMat) chose its cut.", "The values leave out spin–orbit coupling.", "The remaining notes are on the crystal's structure and ground state.", "With spin–orbit coupling a gap in r²SCAN+rVV10 is usually too narrow, so it needn't be nearer the real one than the gap without."], "caution": "Some of these results are doubtful; see the notes after them.", "structure": {"cell": {"a": 4.478, "b": 4.32, "c": 6.234, "beta": 92.43}, "sites": [["Sn", "1a", 0, 0, 0], ["Ge", "1b", 0.4589, 0.5, 0.5198], ["Te", "1a", 0.0429, 0, 0.4858], ["Te", "1b", 0.5253, 0.5, 0.9706]], "relaxed_in": "r²SCAN+rVV10", "starting_structure": "an ordered model of a disordered alloy, made by putting other elements into a structure from the Materials Project or the Crystallography Open Database and relaxing it with the learned potential PET-OMat", "slab": {"atoms": 32, "thickness_A": 22.0, "surface_cell": {"a": 6.22, "b": 7.58, "gamma": 68.3}}}, "values": {"mean_surface_energy_J_per_m2": null, "ionisation_energy_eV": null, "electron_affinity_eV": null}, "ground_state": {"method": "r²SCAN+rVV10", "program": "dft", "energy_above_hull_meV_per_atom": 34, "magnetic_order": "none"}, "notes_on_the_results": {"notes": ["As cut, the slab seems to have an electric field inside, from a polar cut or from charge that passes between its sides, and it wasn't relaxed. Another termination of this face needn't have one. Such a field tilts a slab's levels, and makes its energy depend on its thickness. So its figures are unreliable, and none is given as a value.", "The cut breaks 6.8 Sn–Te (3.03 to 3.20 Å) and 2.3 Ge–Te (2.85 Å) bonds per nm², besides 4.6 Ge–Te (3.41 to 3.45 Å) contacts, for the two new faces together.", "The remaining notes are on the crystal's structure and ground state.", "In r²SCAN+rVV10, a gap as narrow as this crystal's is often half the real one, or less."], "on_the_method": {"known_error": "None applies, since it gives no value."}}, "run_times": {"this_property": ["The learned potential PET-OMat, first guess at the structure, which DFT may not use (4 atoms): 8 s on 4 vCPUs (Intel Xeon).", "The learned potential PET-OMat, screening and relaxations of candidate slabs, 6 runs (at most 128 atoms): from 26 s (1 face) to 1.8 min (13 faces) on 16 vCPUs, summing to 4.3 min.", "r²SCAN+rVV10 single point, 18 runs: from 13 s (32 atoms, 6 k-points, cell with vacuum) to 78 s (48 atoms, 20 k-points, cell with vacuum) on 16 vCPUs (AMD EPYC), summing to 10 min.", "r²SCAN+rVV10 single point, 6 runs: from 11 s (4 atoms, 280 k-points) to 30 s (8 atoms, 160 k-points) on 4 vCPUs, summing to 1.8 min.", "r²SCAN+rVV10 relaxation in a fixed cell, 4 runs (12 k-points, cell with vacuum): from 52 s (32 atoms, 7 steps) to 91 s (32 atoms, 5 steps) on 16 vCPUs, summing to 4.9 min.", "r²SCAN+rVV10 single point with band energies, 2 runs (48 atoms, 20 k-points, bands at 20 k-points, cell with vacuum): 1.9 to 2.3 min each on 16 vCPUs (AMD EPYC).", "r²SCAN+rVV10 single point with band energies, 2 runs (4 atoms, bands at 1 k-point): 9 s (144 k-points) and 9 s (168 k-points) on 4 vCPUs (AMD EPYC).", "HSE06 single point with band energies, 3 runs (4 atoms, 144 k-points, bands at 5 k-points): 19 to 25 s each on 16 vCPUs (AMD EPYC), summing to 64 s.", "HSE06 single point, 2 runs (32 atoms, 6 k-points, cell with vacuum): 13 to 15 min each on 16 vCPUs (AMD EPYC).", "Together these used 14 vCPU-hours.", "These runs were for 9 cuts of its faces together."]}}